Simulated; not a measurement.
{"formula": "BaHgS2", "space_group": "Pmc2_1", "property": "large polarons", "method": {"name": "r²SCAN+rVV10, by Fröhlich's model and Feynman's solution of it, from the band masses, the Born charges and the vibrations at Γ, with the response to a field in r²SCAN", "program": "dft", "known_error": "In our tests on six simple semiconductors and halides, the electrons' coupling lay within 20% of the value that follows from measurements in five (listed by Devreese, arXiv:cond-mat/0004497) and was half of it in CuCl (whose measured phonon we took from memory), and holes, edges of d or f bands and compounds of Pb, Bi or Po weren't tested."}, "notes": ["Spin–orbit coupling is left out. Where an edge is made of the levels of Hg, other than s levels, it can change that carrier's mass severalfold, and the other values change with the mass.", "Masses are in electron masses, at the polar phonons' energy from each band edge, and α is the Fröhlich coupling. The model leaves out short-range forces, which can trap a carrier whatever its α.", "Here k is in the reciprocal vectors of the cell that is given.", "The remaining notes are on the crystal's structure and ground state.", "The gap in r²SCAN+rVV10 is typically 20 to 30% too narrow, by our tests."], "caution": "Some of these results are doubtful; see the notes after them.", "values": {"electron_frohlich_coupling": 1.47, "electron_polaron_binding_meV": 36, "electron_polaron_mass_m_e": 0.5, "hole_frohlich_coupling": 2.9, "hole_polaron_binding_meV": 72, "hole_polaron_mass_m_e": 2.5, "mean_longitudinal_polar_phonon_meV": 24}, "structure": {"cell": {"a": 4.218, "b": 14.363, "c": 7.337}, "sites": [["Ba", "2a", 0, 0.1015, 0], ["Ba", "2a", 0, 0.3911, 0.3221], ["Hg", "2b", 0.5, 0.142, 0.5035], ["Hg", "2b", 0.5, 0.3523, 0.8395], ["S", "2a", 0, 0.2234, 0.6155], ["S", "2b", 0.5, 0.0159, 0.2745], ["S", "2b", 0.5, 0.262, 0.1067], ["S", "2b", 0.5, 0.4688, 0.6142]], "relaxed_in": "r²SCAN+rVV10", "starting_structure": "a measured one from the Crystallography Open Database"}, "ground_state": {"method": "r²SCAN+rVV10", "program": "dft", "energy_above_hull_meV_per_atom": 0, "magnetic_order": "none"}, "notes_on_the_results": {"notes": ["ε∞ is 6.12 and ε₀ is 14.5, and 1/ε∞ − 1/ε₀, as a mean over directions, is 0.0940. The longitudinal polar modes that screen most lie between 8 and 37 meV. One mean stands for them only roughly.", "Electrons, at the zone-boundary point k = (0, 0.5, 0): the conductivity mass is 0.37, and α uses ⟨√m⟩² = 0.40. Summed over the polar modes, α is 1.47, and with a mean phonon of 24 meV the length √(ħ/2mω) is 20.1 Å. The polaron is bound by 35.6 meV, and its mass is 0.50. With the band's anisotropy, the coupling adds to the polaron's mass, to first order, as α = 1.64 would in a round band. By direction and band, the masses run from about 0.22 to 0.66 or more, so one mass stands for them only roughly.", "Holes, at a point near k = (0.05, 0, 0): the conductivity mass is 1.3, and α uses ⟨√m⟩² = 1.5. Summed over the polar modes, α is 2.90, and with a mean phonon of 24 meV the length √(ħ/2mω) is 10.4 Å. The polaron is bound by 71.6 meV, and its mass is 2.5. By direction and band, the masses run from about 0.92 to 4.1 or more, so one mass stands for them only roughly.", "Each band within 0.12 eV of an edge is calculated out to 0.4 Å⁻¹ from it, and interpolated smoothly between the calculated directions. The conductivity mass is from the carriers' mean squared speed in those bands, by Boltzmann's weights. Their kT is set to two fifths of the phonons' energy, so that a parabolic band's current would be carried at that energy.", "For the coupling and the range of masses, a band is taken as a parabola in each direction, which understates α and the polaron's mass where it flattens further out. Where it doesn't reach the phonons' energy, the parabola is fitted where it comes nearest to that, and is rough. In the coupling, a split-off band counts by its Boltzmann factor at 300 K, or is left out if it's over 0.04 eV away and flat in some direction. A polaron's mass is the conductivity mass times the factor that Feynman's whole solution gives for the ellipsoid that best fits its band.", "With so narrow a calculated gap, ε∞ and a light band's mass can be far off, and the polarons' values with them."]}, "run_times": {"this_property": ["r²SCAN+rVV10 finite-difference Γ-point phonons with their ground state (16 atoms, 60 k-points): 3.3 min on 16 vCPUs (AMD EPYC).", "r²SCAN DFPT permittivity and Born charges with their ground state (16 atoms, 60 k-points, further k-points of its own for the field's response): 55 s on 16 vCPUs (AMD EPYC).", "r²SCAN+rVV10 single point with band energies, 2 runs (16 atoms, 24 k-points): 18 s (bands at 56 k-points) and 26 s (bands at 99 k-points) on 16 vCPUs (AMD EPYC).", "r²SCAN+rVV10 single point with band energies, 2 runs (16 atoms, 24 k-points): 12 s (bands at 1 k-point) and 3.1 min (bands at 169 k-points) on 4 vCPUs.", "Together these used 93 vCPU-minutes."]}}